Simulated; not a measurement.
{"formula": "YScO3", "space_group": "R-3", "property": "phonon spectrum", "method": {"name": "harmonic phonons by finite displacements in r²SCAN", "program": "The DFT code for the forces and phonopy 4.13 for the interpolation, with our own scripts for the force constants and sums", "known_error": "In our tests of r²SCAN on insulators without moments, the highest optical frequency at Γ, without any longitudinal shift, was typically 1.3% from the measured one (91 crystals) and the entropy at 298 K 1.2% (62), with nine in ten within about 6 and 4%, but one soft polar mode was 30% too low."}, "notes": ["The force constants are from frozen waves at 4 distinct wavevectors, on a superlattice that is at least 11 Å across.", "The LO–TO splitting is from Born charges and ε∞ found by perturbation theory with r²SCAN.", "The optical frequencies at Γ are without the shift of the longitudinal modes.", "The sums over the modes are given whether or not the crystal survives to each temperature, and leave out anharmonicity and thermal expansion.", "An instability between the calculated wavevectors could be missed, as could a weak one to a uniform strain.", "The Debye temperature is that of a Debye spectrum with the same mean frequency, and can lie far from the usual one, which rests on the sound waves.", "The dispersion's lines are in the reciprocal axes of the conventional cell, and run from Γ up to the wave that doubles the primitive cell. A point with * is interpolated, which is least sure for the lowest branches, and can make a real mode imaginary. At ζ = 0 the longitudinal modes have their shift for that direction.", "Wavevectors q are in the reciprocal axes of the conventional cell.", "The remaining notes are on the crystal's structure and ground state.", "The gap in r²SCAN is typically 20 to 30% too narrow, by our tests."], "caution": "The crystal's structure or ground state is in some doubt; see the notes after the results.", "values": {"has_imaginary_modes": false, "highest_frequency_cm-1": 676, "optical_frequencies_at_gamma_cm-1": [168, 219, 219, 220, 220, 247, 253, 280, 280, 304, 304, 318, 318, 341, 365, 385, 385, 407, 407, 429, 448, 465, 465, 506, 506, 573, 620], "highest_longitudinal_frequency_at_gamma_cm-1": 676, "frequencies_at_zone_boundary_cm-1": {"q = (1/2, 0, 1/2)": [86, 104, 120, 137, 172, 176, 226, 237, 251, 251, 284, 287, 296, 297, 313, 340, 356, 361, 386, 392, 404, 422, 432, 439, 470, 479, 574, 581, 632, 640], "q = (0, 1/2, 1)": [99, 112, 126, 150, 164, 185, 201, 223, 236, 253, 255, 282, 293, 301, 326, 350, 352, 368, 380, 401, 406, 425, 451, 452, 462, 476, 558, 583, 609, 634], "q = (0, 0, 3/2)": [114, 114, 115, 149, 149, 180, 234, 246, 246, 248, 283, 283, 307, 307, 333, 333, 337, 360, 389, 389, 403, 403, 462, 462, 504, 504, 518, 549, 632, 647]}, "dispersion_cm-1": {"(ζ, 0, 0)": {"ζ = 0": [0, 0, 0, 168, 219, 220, 220, 224, 247, 253, 280, 280, 304, 318, 318, 341, 349, 365, 385, 407, 407, 429, 448, 459, 465, 506, 506, 573, 620, 676], "ζ = 3/4*": [84, 109, 115, 147, 180, 194, 208, 228, 249, 262, 267, 280, 299, 315, 321, 334, 347, 363, 386, 400, 405, 421, 445, 458, 480, 481, 542, 572, 628, 641], "ζ = 3/2": [99, 112, 126, 150, 164, 185, 201, 223, 236, 253, 255, 282, 293, 301, 326, 350, 352, 368, 380, 401, 406, 425, 451, 452, 462, 476, 558, 583, 609, 634]}, "(ζ, ζ, 0)": {"ζ = 0": [0, 0, 0, 168, 219, 220, 220, 224, 247, 253, 280, 280, 304, 318, 318, 341, 349, 365, 385, 407, 407, 429, 448, 459, 465, 506, 506, 573, 620, 676], "ζ = 1/3*": [91, 106, 114, 154, 160, 178, 202, 224, 240, 262, 269, 298, 304, 315, 318, 334, 357, 366, 380, 395, 402, 416, 435, 439, 463, 477, 578, 584, 622, 632], "ζ = 1/2": [99, 112, 126, 150, 164, 185, 201, 223, 236, 253, 255, 282, 293, 301, 326, 350, 352, 368, 380, 401, 406, 425, 451, 452, 462, 476, 558, 583, 609, 634]}, "(0, 0, ζ)": {"ζ = 0": [0, 0, 0, 168, 219, 219, 220, 220, 253, 280, 280, 304, 304, 312, 318, 318, 341, 385, 385, 392, 407, 407, 448, 465, 465, 506, 506, 570, 620, 656], "ζ = 3/4*": [71, 71, 113, 153, 181, 181, 243, 243, 243, 273, 283, 283, 304, 304, 327, 327, 347, 371, 379, 379, 411, 411, 464, 464, 484, 505, 505, 560, 628, 652], "ζ = 3/2": [114, 114, 115, 149, 149, 180, 234, 246, 246, 248, 283, 283, 307, 307, 333, 333, 337, 360, 389, 389, 403, 403, 462, 462, 504, 504, 518, 549, 632, 647]}}, "density_of_states": {"bin_width_cm-1": 40, "percent_of_modes": [0, 1, 7, 5, 6, 8, 9, 10, 10, 10, 9, 9, 2, 2, 5, 5, 2]}, "mean_frequency_cm-1": 338, "mean_frequency_by_element_cm-1": {"Y": 193, "Sc": 283, "O": 405}, "debye_temperature_of_the_mean_frequency_K": 648, "widest_gap_cm-1": 0, "zero_point_energy_meV_per_atom": 62.8, "vibrational_free_energy_meV_per_atom": {"50 K": 63, "100 K": 62, "200 K": 54, "298 K": 38, "600 K": -46, "1000 K": -214}, "vibrational_entropy_J_per_K_mol_atoms": {"50 K": 0.8, "100 K": 3.7, "200 K": 11.6, "298 K": 18.7, "600 K": 34.0, "1000 K": 46.2}, "isochoric_heat_capacity_J_per_K_mol_atoms": {"50 K": 2.1, "100 K": 7.1, "200 K": 15.6, "298 K": 19.7, "600 K": 23.4, "1000 K": 24.4}, "isochoric_specific_heat_at_298_K_J_per_g_K": 0.542, "mean_on_site_force_constant_N_per_m": {"Y": 249, "Sc": 245, "O": 170}, "rms_displacement_along_one_axis_at_298_K_Å": {"Y": 0.068, "Sc": 0.065, "O": 0.078}, "rms_displacement_along_one_axis_at_0_K_Å": {"Y": 0.035, "Sc": 0.04, "O": 0.055}, "rms_displacement_by_axis_at_298_K_Å": {"Y": {"c": 0.07, "perpendicular to c": 0.067}, "Sc": {"c": 0.068, "perpendicular to c": 0.063}, "O": {"c": 0.081, "perpendicular to c": 0.076}}}, "structure": {"cell": {"a": 5.542, "c": 14.709}, "sites": [["Y", "6c", 0, 0, 0.1376], ["Sc", "6c", 0, 0, 0.3521], ["O", "18f", 0.0211, 0.3056, 0.253]], "relaxed_in": "r²SCAN", "starting_structure": "a calculated one from the Open Quantum Materials Database"}, "ground_state": {"method": "r²SCAN", "program": "dft", "energy_above_hull_meV_per_atom": 61, "magnetic_order": "none"}, "notes_on_the_results": {"notes": ["The zone's boundary is listed only where a wave doubles the cell. The softest mode there has 61% of its kinetic energy on Y, 28% on O and 11% on Sc. O moves furthest.", "The spectrum has no gap wider than 6 cm⁻¹.", "The remaining notes are on the crystal's structure and ground state.", "Another structure of this formula, one from the Materials Project in space group Pnma, lies 46 meV per atom below the crystal."]}, "run_times": {"this_property": ["r²SCAN single point, 48 runs: from 9 s (10 atoms, 4×4×4 k-mesh) to 36 s (20 atoms, 32 k-points) on 4 vCPUs (AMD EPYC), summing to 18 min.", "r²SCAN DFPT permittivity and Born charges with their ground state (10 atoms, 4×4×4 k-mesh, further k-points of its own for the field's response): 8 s on 16 vCPUs (AMD EPYC).", "phonopy, phonon spectrum and thermal properties from given force constants (10 atoms): 4 s on 4 vCPUs (AMD EPYC).", "phonopy, phonon density of states from given force constants (10 atoms): 3 s on 4 vCPUs (AMD EPYC).", "phonopy, phonon dispersion from given force constants (10 atoms): 1 s on 4 vCPUs (AMD EPYC).", "Together these used 75 vCPU-minutes."]}}